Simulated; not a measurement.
{"formula": "SrWO4", "space_group": "I4_1/a", "property": "the electronic and static permittivities, Born charges and optical vibrations at Γ", "method": {"name": "the dielectric response, starting from the crystal as relaxed in BLYP", "program": "our DFT code", "run_in": "BLYP", "as_run": ["Our DFT code calculated the response to a field and the vibrations at Γ by perturbation theory in BLYP, for the relaxed crystal."], "by_quantity": ["birefringence: BLYP, of the electrons alone, at long wavelengths; in size", "refractive index: BLYP, of the electrons alone, at long wavelengths"], "in_general": "Perturbation theory gives the electronic permittivity and, except in most magnets, the Born charges. Where it can't take the ground state's functional, another stands in. Harmonic vibrations give the ions' part. Against measurements, r²SCAN's electronic permittivity was typically 5% off (HSE06's 2%), at worst 31% high or 66% low, and the top frequency 3%. Across 120 crystals, r²SCAN's static permittivity was typically 4% off below 20, and 21% above. Our DFT code gives the electrons' response and force constants. A repeat uses VASP. Our own scripts take slopes where runs give only forces or Berry phases, impose symmetry and sum rules, find the modes, and apply Gonze and Lee's formulas."}, "notes": ["Our DFT code calculated the response to a field and the vibrations at Γ by perturbation theory in BLYP, for the relaxed crystal."], "values": {"electronic_permittivity": 3.35, "static_permittivity": 9.6, "refractive_index": 1.829, "birefringence": 0.006, "lowest_optical_vibration_at_Γ_in_cm⁻¹": 78, "highest_vibration_at_Γ_without_the_longitudinal_shift_in_cm⁻¹": 883, "highest_vibration_at_Γ_with_the_longitudinal_shift_in_cm⁻¹": 883}, "structure": {"origin_choice": 2, "cell": {"a": 5.548, "c": 12.303}, "sites": [["Sr", "4a", 0, 0.25, 0.125], ["W", "4b", 0, 0.25, 0.625], ["O", "16f", 0.1338, 0.0131, 0.7059]], "relaxed_in": "BLYP", "starting_structure": "a calculated one from the Materials Project"}, "notes_on_the_results": {"notes": ["Electronic permittivity ε∞, with the ions held: 3.34 in the plane of a and b and 3.36 along c, with a mean of 3.35. Well below the gap and above the vibrations, the mean gives a refractive index of 1.829, and the birefringence is 0.006, with the higher index for a field along c.", "Born charges in e, as means over directions: Sr +2.85, W +3.94, O −1.70 (principal values −3.04, −1.09 and −0.96).", "Static permittivity, with the ions free and the cell held: 10.0 in the plane of a and b and 8.70 along c, with a mean of 9.57. Of the 6.23 that the ions add to the mean, 3.38 comes from the vibration at 123 cm⁻¹ (kinetic energy 72% Sr and 18% W), 1.02 from that at 118 cm⁻¹ (72% Sr and 24% W) and 0.51 from that at 767 cm⁻¹ (87% O and 12% W). The polar vibrations' mean frequency, weighted by what each adds and taken over inverse squares, is 140 cm⁻¹.", "Optical vibrations at Γ, without the longitudinal shift, run from 78 to 883 cm⁻¹, and number 33. The lowest one's kinetic energy is 79% W and 15% O, and the highest one's 100% O. With the field that a long polar wave brings, the polar vibrations reach 855 cm⁻¹ at most, so the highest frequency is still the 883 of one that isn't polar."]}, "run_times": {"this_calculation": ["Our DFT code, BLYP DFPT Γ-point phonons, permittivity and Born charges with their ground state (12 atoms, 4×4×4 k-mesh, 4×4×4 k-mesh for the density and further k-points of its own for the field's response): 9 s on 16 vCPUs (AMD EPYC)."]}}